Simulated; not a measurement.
{"formula": "MgSiP2", "space_group": "Pna2_1", "property": "point defect", "of": {"defect": "P vacancy", "site": ["P", "4a", 0.1029, 0.1458, 0.3997]}, "method": {"name": "DD-RSH-CAM supercell at one k-point, with the atoms held where r²SCAN left them after a search in PBEsol, and corrected for its size", "program": "VASP 6.6.1, with our DFT code for the band gap and the permittivities, and pydefect 0.10.1 for the correction", "known_error": "Seven anion vacancies' levels were 0.2 eV from measured ones on average."}, "notes": ["The remaining notes are on the crystal's structure and ground state.", "The gap in r²SCAN is typically 20 to 30% too narrow, by our tests."], "caution": "Some of these results are doubtful; see the notes after them.", "values": {"host_band_gap_eV": 2.72, "stable_charges": [3, 2, 1, 0, -1], "further_charges_may_be_stable": true, "transition_levels": [{"charges": "+3/+2", "above_valence_band_eV": 0.55, "below_conduction_band_eV": 2.17}, {"charges": "+2/+1", "above_valence_band_eV": 0.66, "below_conduction_band_eV": 2.07}, {"charges": "+1/0", "above_valence_band_eV": 1.26, "below_conduction_band_eV": 1.47}, {"charges": "0/-1", "above_valence_band_eV": 1.64, "below_conduction_band_eV": 1.08}]}, "structure": {"cell": {"a": 6.574, "b": 8.04, "c": 6.349}, "sites": [["Mg", "4a", 0.0881, 0.1205, 0], ["Si", "4a", 0.0694, 0.626, 0.0038], ["P", "4a", 0.0524, 0.6072, 0.3593], ["P", "4a", 0.1029, 0.1458, 0.3997]], "relaxed_in": "r²SCAN", "starting_structure": "a calculated one from the Alexandria database"}, "ground_state": {"method": "r²SCAN", "program": "our DFT code", "energy_above_hull_meV_per_atom": 0, "magnetic_order": "none"}, "notes_on_the_results": {"notes": ["Charges from +3 to −1 were calculated, in a supercell of 64 atoms whose images lie 12.2 Å apart. There, at one mean-value k-point, away from Γ, VASP relaxed 14 defect structures with PBEsol, and then, with r²SCAN, the best at each charge that the defect held. A relaxation stops, often at its first step in the second functional, once it is predicted to gain under 4 meV more in the first or 8 meV in the second, and that gain is counted. One that runs out of steps may have up to 50 meV left. The size correction (after Kumagai and Oba) uses a static permittivity of 9.7 to 10.4 by axis. Of two sites it is on the one that is lowest at a charge of +3, by 0.46 eV in PBEsol. Its other charges were started only there, and on another site its levels may differ.", "VASP then ran DD-RSH-CAM on five of the defect's structures and on the perfect cell, with the atoms held. Those are the states that were stable in r²SCAN or might become so, and the hybrid hasn't tested any other charge. The valence-band top is the perfect cell's highest level, moved by r²SCAN's step from its k-point to the true top, and the gap of 2.7 eV is DD-RSH-CAM's by our DFT code. DD-RSH-CAM's share of exact exchange falls from 100% at short range to 13% at long range, which is the inverse of the crystal's electronic permittivity, and is half way between at 0.4 Å.", "As the Fermi level rises through the gap, the defect's charge seems to go from +3 to +2, then +1, then 0, then −1. (+3/+2) lies 0.55 eV above the valence-band top and 2.17 eV below the conduction-band bottom. (+2/+1) lies 0.66 eV above the valence-band top and 2.07 eV below the conduction-band bottom. (+1/0) lies 1.26 eV above the valence-band top and 1.47 eV below the conduction-band bottom. (0/−1) lies 1.64 eV above the valence-band top and 1.08 eV below the conduction-band bottom.", "Counting from the valence-band top, the study from r²SCAN's energies, in HSE06's gap of 2.5 eV, has (+3/+2) at 0.42 eV; (+2/+1) at 0.50 eV; (+1/0) at 1.18 eV; (0/−1) at 1.58 eV. That puts (+3/+2) 2.13 eV, (+2/+1) 2.04 eV, (+1/0) 1.37 eV and (0/−1) 0.97 eV below HSE06's conduction-band bottom.", "At a charge of +3, its 2 nearest Si (at first 2.26 Å away) move about 0.6 Å outwards, and its 2 nearest Mg (at first 2.56 Å away) move by 0.4 to 0.7 Å outwards. At a charge of +2, with one unpaired electron and 49% of the atoms' spin on one Si, its 2 nearest Si (at first 2.26 Å away) move by 0.1 to 0.5 Å outwards, and its 2 nearest Mg (at first 2.56 Å away) move by 0.3 to 0.7 Å outwards. At a charge of +1, its 2 nearest Si (at first 2.26 Å away) move by up to 0.1 Å outwards and 0.2 Å inwards, and its 2 nearest Mg (at first 2.56 Å away) move by up to 0.2 Å outwards and 0.1 Å inwards. At a charge of 0, with one unpaired electron and 50% of the atoms' spin on two Si, its 2 nearest Si (at first 2.26 Å away) move about 0.1 Å inwards, and its 2 nearest Mg (at first 2.56 Å away) move by up to 0.4 Å inwards. At a charge of −1, its 2 nearest Si (at first 2.26 Å away) move about 0.15 Å inwards, and its 2 nearest Mg (at first 2.56 Å away) move by 0.3 to 0.6 Å inwards.", "The study in r²SCAN has these doubts, which the hybrid hasn't tested. A separate search, for the crystal's doping limits, found this defect lower, with a formation energy at the valence-band top of 1.47 eV at a charge of +1 and 3.98 eV at −1, though perhaps on another site. So a stable charge or a level may be missing or wrong here.", "The charge +2 is stable by only 0.05 eV, which is within this method's error, so it may not be stable at all.", "Another form of this crystal is 2 meV per atom lower, so this one may be unstable to a distortion that this supercell can't hold."]}, "run_times": {"this_property": ["Our DFT code, r²SCAN DFPT permittivity and Born charges with their ground state (16 atoms, 48 k-points, 180-point k-mesh for the density and further k-points of its own for the field's response): 44 s on 16 vCPUs (AMD EPYC).", "Our DFT code, RPA@r²SCAN dielectric matrix at one q-point with its ground state (16 atoms, 2 k-points, 1,400 empty bands, 150 eV screening cutoff): 30 s on 16 vCPUs (AMD EPYC).", "Our DFT code, DD-RSH-CAM single point (16 atoms, 36 k-points): 94 s on 16 vCPUs (AMD EPYC).", "Our DFT code, DD-RSH-CAM's screened stand-in single point with band energies (16 atoms, 36 k-points, bands at 6 k-points): 2.0 min on 16 vCPUs (AMD EPYC).", "Our DFT code, r²SCAN single point (16 atoms, 36 k-points): 12 s on 4 vCPUs (AMD EPYC).", "Our DFT code, HSE06 single point with band energies (16 atoms, 36 k-points, bands at 6 k-points): 2.0 min on 16 vCPUs (AMD EPYC).", "Our DFT code, r²SCAN single point with band energies (16 atoms, 64 k-points, bands at 4 k-points): 15 s on 4 vCPUs (AMD EPYC).", "Our DFT code, r²SCAN DFPT Γ-point phonons, permittivity and Born charges with their ground state (16 atoms, 48 k-points, 180-point k-mesh for the density and further k-points of its own for the field's response): 90 s on 16 vCPUs (AMD EPYC).", "pydefect, finite-size charge corrections, 19 runs: 2 to 3 s each on 4 vCPUs, summing to 43 s.", "Its runs, timed or not, include those on the perfect crystal, and the semilocal search for the defect's structures."]}}